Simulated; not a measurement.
{"formula": "ScSn", "space_group": "Pnma", "property": "Mössbauer parameters", "of": {"nucleus": "119Sn"}, "method": {"name": "r²SCAN", "program": "dft", "known_error": "In our tests its isomer shifts missed 27 measured ones by 0.12 mm/s on average, and its splittings were typically a quarter off, and too large for tin(II)."}, "notes": ["The parameters are for atoms at rest. Velocities are for the γ ray of 23.87 keV. The splitting has the sign of eQVzz, for the excited level's tabulated quadrupole moment Q of −132 mb (Stone, IAEA, INDC(NDS)-0833, 2021).", "The isomer shift is against CaSnO₃ or SnO₂, from the density at the nucleus by a straight line that is fitted to the measured shifts of 27 sites. How well it ranks similar crystals hasn't been tested.", "Spin–orbit coupling is left out, which can move the gradients at and beside Sn. In our tests it moved some heavy elements' by next to nothing, and Bi's in Bi₂Se₃ by over half."], "structure": {"cell": {"a": 7.947, "b": 4.115, "c": 5.808}, "sites": [["Sc", "4c", 0.1835, 0.25, 0.1317], ["Sn", "4c", 0.0477, 0.25, 0.6668]], "relaxed_in": "r²SCAN", "starting_structure": "a guess, made by putting other elements into a known structure and scaling its cell"}, "values": {"sites": {"Sn": {"isomer_shift_mm_per_s": 1.89, "quadrupole_splitting_mm_per_s": 1.01, "Vzz_1e21_V_per_m2": -11.8, "asymmetry": 0.43, "Vzz_axis": "at 87° to its shortest bond (to Sc)"}}}, "ground_state": {"method": "r²SCAN", "program": "dft", "energy_above_hull_meV_per_atom": 67, "magnetic_order": "none"}, "notes_on_the_results": {"notes": ["By Löwdin's projections, Sn's valence shell holds 1.41 s and 3.19 p electrons, of which the p orbital along the axis of Vzz holds 1.20 electrons, and the two across it 1.00 each on average. These counts move charge from anions to cations, so they compare only between sites with like neighbours, and to about 0.03 electron. In our tests an imbalance of under 0.2 electron followed the gradient poorly. In a few test crystals an s electron was worth about +3.6 mm/s of shift, and a p electron −0.4.", "The remaining notes are on the crystal's structure and ground state.", "The crystal lies 67 meV per atom above another structure of this formula, one built by analogy with a form of ScPb, in space group I4_1/amd."]}, "run_times": {"this_property": ["r²SCAN single point with electric field gradients, 2 runs (8 atoms): 7 s (960 k-points) and 21 s (1,960 k-points) on 16 vCPUs.", "r²SCAN single point (8 atoms, 490 k-points): 44 s on 4 vCPUs (Intel Xeon).", "Together these used 10 vCPU-minutes."]}}